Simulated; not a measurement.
{"formula": "Cu2MnCr3O8", "space_group": "R-3m", "property": "band gap", "method": {"name": "HSE06, without phonons or spin–orbit coupling", "program": "dft", "known_error": "In our tests HSE06 and r²SCAN disagreed on which magnets are half-metals, as on Co₂MnSi and Co₂FeSi, and we have no test of one spin's gap against measurement."}, "notes": ["HSE06 exaggerates a metal's splitting of the spins, and can make a half-metal of one that really has no such gap, or no moments.", "The calculation keeps the crystal's symmetry, so it could miss a gap that needs orbitals or charges to order, or atoms to pair.", "The remaining notes are on the crystal's structure and ground state.", "r²SCAN binds monovalent Cu in oxides too weakly against divalent Cu and the metal, by about 0.1 eV for each Cu atom in our test against measurement. So it makes Cu₂O unstable against CuO and Cu, though the real one is stable.", "r²SCAN+U can choose the wrong magnetic order, or give one to a crystal that really has none."], "caution": "The crystal's structure or ground state is in some doubt; see the notes after the results.", "values": {"band_gap_eV": 0.0, "gap_of_one_spin_eV": 3.66, "sizes_of_the_largest_moments_within_atomic_spheres_μB": {"Mn": 2.92, "Cr": 2.46, "Cu": 0.48}}, "structure": {"cell": {"a": 5.924, "c": 14.184}, "sites": [["Cu", "6c", 0, 0, 0.3746], ["Mn", "3a", 0, 0, 0], ["Cr", "9d", 0.5, 0, 0.5], ["O", "6c", 0, 0, 0.2373], ["O", "18h", 0.1475, 0.8525, 0.0854]], "relaxed_in": "r²SCAN+U (U = 1.7 eV on Mn and 1 eV on Cr)", "starting_structure": "a guess, made by putting other elements into another crystal's structure, and relaxing or resizing it with learned potentials"}, "ground_state": {"method": "r²SCAN+U", "program": "dft", "energy_above_hull_meV_per_atom": 12, "band_gap_eV": 0.0, "magnetic_order": "ferrimagnetic"}, "notes_on_the_results": {"notes": ["The bands touch, cross or nearly do, so any gap is under 0.05 eV.", "The band edges aren't followed once the gap has closed, so how far the bands overlap or have crossed is unknown.", "It is a half-metal in HSE06: the minority spin has a gap of 3.66 eV, with the Fermi level about 2.1 eV above the gap's lower edge.", "In r²SCAN+U it is a half-metal too.", "The remaining notes are on the crystal's structure and ground state.", "The crystal comes out as a metal with its U, which suits insulators: a U favours moments, and an order of charges or orbitals that would open a gap can be missed."]}, "run_times": {"this_property": ["HSE06 single point with band energies, 3 runs (14 atoms, 5×5×5 k-mesh, spin-polarised): from 80 s (bands at 10 k-points) to 93 s (bands at 11 k-points) on 16 vCPUs (AMD EPYC), summing to 4.3 min.", "PBEsol+U single point, 6 runs (14 atoms, 16 k-points, spin-polarised): 7 to 11 s each on 4 vCPUs (AMD EPYC), summing to 55 s.", "PBEsol+U search for the lowest filling of the orbitals (14 atoms, 16 k-points, spin-polarised, light settings): 7 s on 4 vCPUs (AMD EPYC).", "Together these used 72 vCPU-minutes."]}}